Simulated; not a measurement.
{"formula": "Sc2(CN2)3", "space_group": "R-3c", "property": "effective masses", "method": {"name": "r²SCAN without spin–orbit coupling or phonons, as the bare bands' conductivity masses, averaged over each edge's carriers at 300 K", "program": "The DFT code and BoltzTraP2 26.3.1", "known_error": "In our tests against HSE06 with spin–orbit coupling, r²SCAN's mean masses were 8% off for the electrons of 12 semiconductors and 13% off for the holes of nine, which were mostly too light."}, "notes": ["A carrier's mass is the harmonic mean over directions.", "The distance to the next band is the least at one k-point, among the states within 0.1 eV of the edge.", "Coordinates of k are in the reciprocal axes of the conventional cell.", "The remaining notes are on the crystal's structure and ground state.", "The gap in r²SCAN is typically 20 to 30% too narrow, by our tests."], "caution": "Some of these results are doubtful; see the notes after them.", "structure": {"cell": {"a": 5.959, "c": 28.959}, "sites": [["Sc", "12c", 0, 0, 0.1649], ["C", "18e", 0.3026, 0, 0.25], ["N", "36f", 0.0011, 0.4022, 0.957]], "relaxed_in": "r²SCAN", "starting_structure": "a calculated one from the Materials Project"}, "values": {"electron_mass_mₑ": 2.1, "electron_masses_by_direction_mₑ": {"in the ab plane": 4.9, "along c": 1.0}, "electron_density_of_states_mass_mₑ": 8.7, "effective_density_of_conduction_states_at_300_K_per_cm3": 6.4e+20, "conduction_bottom_at": "near k = (0.24, 0, 0.67)", "distance_to_the_next_conduction_band_eV": 0.0, "hole_mass_mₑ": 2.5, "hole_masses_by_direction_mₑ": {"in the ab plane": 4.8, "along c": 1.3}, "hole_density_of_states_mass_mₑ": 14, "effective_density_of_valence_states_at_300_K_per_cm3": 1.3e+21, "valence_top_at": "near k = (0.1, 0.43, 0.92)", "distance_to_the_next_valence_band_eV": 0.0}, "ground_state": {"method": "r²SCAN", "program": "dft", "energy_above_hull_meV_per_atom": 0, "magnetic_order": "none"}, "notes_on_the_results": {"notes": ["HSE06 puts the valence top near k = (0, 0, 0.76), so the holes' masses may differ from these."]}, "run_times": {"this_property": ["r²SCAN single point with band energies, 2 runs (22 atoms, 32 k-points): 7 s (bands at 2 k-points) and 9 s (bands at 28 k-points) on 4 vCPUs (AMD EPYC).", "r²SCAN single point with band energies, 5 runs (22 atoms, 32 k-points): from 8 s (bands at 176 k-points) to 30 s (bands at 260 k-points) on 16 vCPUs, summing to 96 s.", "BoltzTraP2, band interpolation and Boltzmann transport (22 atoms, 12 bands, 688 irreducible k-points): 27 s on 4 vCPUs (AMD EPYC).", "Together these used 28 vCPU-minutes."]}}